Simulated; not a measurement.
{"material": "amorphous Mg₂Sc₂O₅ on GaN", "family": "amorphous insulators on GaN and silicon carbide", "design": {"channel": "GaN", "host": "Sc", "guest": "Mg", "share": 0.5, "nitrogen": 0}, "what": "one cell of amorphous Mg₂Sc₂O₅", "formula": "Mg26Sc26O65", "method": "Quenched from the melt with the learned potential PET-MAD, which also gave the vibrations, and relaxed with its cell in r²SCAN (our DFT code). The gap with vibrations is from one snapshot, so its difference from the gap at rest is noisy. A gap is at Γ. It passes over one filled level for every 20 anions, and up to as many empty ones that are spread over fewer than ten atoms. The optical permittivity is from r²SCAN in VASP.", "check_against_measurements": {"summary": "Barriers for holes were compared with 18 photoemission values from three groups, mostly of simple oxides on GaN. A change of insulator within one group's values was 0.63 eV off, against 1.03 eV for predicting no change, but among the metal oxides alone it was hardly better than predicting no change. Barriers for electrons failed the same check (1.6 eV off, no better than no change), and oxynitrides, the interface's own dipole and the other properties are unchecked.", "properties": {"barrier for holes": {"bar": "missed, with an error in a change of 0.63 eV, where 0.5 was allowed and predicting no change gives 1.03", "least_change_taken_as_resolved": "0.65 eV"}}, "failed": {"barrier for electrons": "an error in a change of 1.63 eV, against a bar of 0.50 and 1.60 for predicting no change"}}, "known_limit": "Against 12 measured cases on GaN and SiC, ten of this method's conduction edges were within about 0.8 eV, as often high as low. MgO's was about 3 eV too low, and that of an oxide of Al and Ti 1.5 eV too high. So a change in the barrier for electrons between insulators was no better than predicting none.", "caveats": ["By our own rule, a cell is partly crystallised if its cations' strongest Bragg peak is over half a perfect crystal's. Glassy ones have 0.15 to 0.4 of it, and some lie between.", "The hybrid's gaps of these glasses can miss those of real films by about 2 eV either way. Silica's is 9.9 eV against a measured 8.9 (Afanas'ev and Stesmans, 2000), and MgO's barriers on GaN are 2.3 eV for holes and 0.1 for electrons, against a measured 1.2 and 2.8 (Supardan and colleagues, 2019)."], "quench_ps": 14.1, "partly_crystallised": false, "density_g_cm3": 3.241, "optical_permittivity_zz": 3.477, "gap_ev": {"r2scan": 4.0, "hse06": 5.003, "dielectric_dependent_pbe0": 6.083, "dielectric_dependent_pbe0_with_vibrations": 5.658}, "cations": {"Mg": {"anions_around": 4.577, "median_bond_angstrom": 2.023}, "Sc": {"anions_around": 5.538, "median_bond_angstrom": 2.083}}, "largest_force_left_ev_angstrom": 0.046, "structure_from_learned_potential": {"lattice_angstrom": [[11.34, 0.0, 0.0], [0.0, 11.34, 0.0], [0.0, 0.0, 11.34]], "sites_fractional": [["O", 0.1526, 0.8551, 0.2339], ["O", 0.4753, 0.0165, 0.6816], ["O", 0.3123, 0.6136, 0.0517], ["O", 0.0009, 0.5103, 0.9777], ["O", 0.9255, 0.3531, 0.3686], ["O", 0.5453, 0.7085, 0.1687], ["O", 0.3811, 0.5171, 0.306], ["Sc", 0.9313, 0.2907, 0.5361], ["Sc", 0.868, 0.3932, 0.022], ["Sc", 0.539, 0.8613, 0.2937], ["O", 0.2487, 0.1827, 0.6973], ["O", 0.3084, 0.3876, 0.9016], ["O", 0.8819, 0.6388, 0.2781], ["O", 0.7535, 0.4588, 0.1406], ["Mg", 0.9474, 0.5168, 0.7985], ["O", 0.0915, 0.0873, 0.0571], ["Sc", 0.1942, 0.6961, 0.7821], ["Mg", 0.3302, 0.3543, 0.2584], ["Sc", 0.7218, 0.7313, 0.8837], ["Sc", 0.0912, 0.5646, 0.5763], ["O", 0.1569, 0.9858, 0.791], ["Sc", 0.9018, 0.7427, 0.6542], ["Sc", 0.3305, 0.0284, 0.7865], ["Mg", 0.4412, 0.576, 0.1589], ["Sc", 0.0386, 0.7141, 0.2897], ["Sc", 0.2842, 0.9479, 0.3158], ["Mg", 0.2842, 0.6326, 0.3747], ["O", 0.0901, 0.384, 0.5545], ["O", 0.9509, 0.9248, 0.6241], ["Mg", 0.5304, 0.464, 0.3916], ["Mg", 0.4975, 0.311, 0.625], ["Mg", 0.1474, 0.8991, 0.634], ["Sc", 0.9688, 0.6889, 0.0073], ["O", 0.9559, 0.8608, 0.3714], ["Sc", 0.7811, 0.8812, 0.111], ["Sc", 0.3774, 0.804, 0.5389], ["Mg", 0.6835, 0.1137, 0.094], ["O", 0.338, 0.3864, 0.6211], ["O", 0.0829, 0.7352, 0.6419], ["O", 0.0244, 0.0947, 0.312], ["Sc", 0.451, 0.2879, 0.9352], ["O", 0.8424, 0.0483, 0.1449], ["Mg", 0.71, 0.6404, 0.1949], ["O", 0.768, 0.711, 0.5365], ["O", 0.5497, 0.6884, 0.9091], ["Mg", 0.2079, 0.2491, 0.5346], ["O", 0.6964, 0.2119, 0.2424], ["O", 0.7193, 0.8538, 0.7299], ["O", 0.2058, 0.2885, 0.3609], ["Sc", 0.7306, 0.2839, 0.8066], ["Mg", 0.4181, 0.5454, 0.9305], ["Mg", 0.8309, 0.4753, 0.2963], ["Mg", 0.9262, 0.1409, 0.0118], ["O", 0.2921, 0.6391, 0.5437], ["O", 0.042, 0.1514, 0.5718], ["O", 0.9597, 0.8602, 0.068], ["O", 0.5029, 0.7123, 0.6384], ["Sc", 0.0735, 0.1343, 0.7494], ["O", 0.5508, 0.1885, 0.5098], ["O", 0.6907, 0.8957, 0.9506], ["Mg", 0.73, 0.5342, 0.5413], ["Mg", 0.8444, 0.9844, 0.7474], ["O", 0.4541, 0.9173, 0.8857], ["O", 0.5833, 0.9672, 0.1334], ["O", 0.2984, 0.8309, 0.7083], ["O", 0.4996, 0.4415, 0.0454], ["Mg", 0.4661, 0.0364, 0.5104], ["Mg", 0.0638, 0.9469, 0.9378], ["Sc", 0.1323, 0.1989, 0.2111], ["O", 0.7866, 0.3118, 0.629], ["O", 0.5529, 0.2979, 0.7931], ["O", 0.2644, 0.9527, 0.4974], ["O", 0.7705, 0.2311, 0.9794], ["Sc", 0.6034, 0.9813, 0.7974], ["O", 0.3667, 0.7862, 0.3529], ["Mg", 0.7084, 0.1654, 0.5712], ["O", 0.719, 0.1024, 0.7347], ["Sc", 0.8672, 0.191, 0.2733], ["O", 0.0978, 0.6455, 0.1381], ["O", 0.342, 0.1364, 0.9418], ["Sc", 0.4138, 0.5518, 0.6331], ["O", 0.7143, 0.8218, 0.2669], ["O", 0.7876, 0.7029, 0.0458], ["O", 0.9158, 0.5572, 0.6162], ["Sc", 0.4104, 0.0593, 0.1019], ["O", 0.2781, 0.1005, 0.2077], ["Sc", 0.9634, 0.016, 0.4663], ["O", 0.21, 0.3408, 0.1232], ["O", 0.6854, 0.5303, 0.3649], ["Mg", 0.5543, 0.1765, 0.3366], ["O", 0.9452, 0.0549, 0.8603], ["Mg", 0.018, 0.9675, 0.1919], ["O", 0.9565, 0.2739, 0.1367], ["O", 0.8324, 0.1339, 0.455], ["O", 0.5316, 0.1981, 0.0682], ["O", 0.1148, 0.5847, 0.3891], ["O", 0.1346, 0.7744, 0.9332], ["O", 0.56, 0.4683, 0.5649], ["Mg", 0.8155, 0.7609, 0.3831], ["Mg", 0.4403, 0.763, 0.7907], ["Sc", 0.6099, 0.3461, 0.1495], ["Mg", 0.0904, 0.413, 0.3767], ["O", 0.3643, 0.8831, 0.1141], ["Mg", 0.6367, 0.7987, 0.5878], ["O", 0.5432, 0.8819, 0.477], ["O", 0.1235, 0.5293, 0.7526], ["Sc", 0.52, 0.8271, 0.0316], ["O", 0.458, 0.0289, 0.3261], ["O", 0.3507, 0.6101, 0.791], ["Sc", 0.2264, 0.7659, 0.0882], ["Sc", 0.2156, 0.3708, 0.7558], ["Mg", 0.1943, 0.2304, 0.9786], ["O", 0.8093, 0.4305, 0.8559], ["O", 0.8949, 0.6939, 0.8279], ["Mg", 0.1653, 0.4983, 0.0535], ["O", 0.4986, 0.3284, 0.2861], ["O", 0.0864, 0.2772, 0.8489]]}, "structure_after_r2scan": {"lattice_angstrom": [[11.424, -0.242, 0.03], [-0.242, 11.187, 0.059], [0.03, 0.059, 11.393]], "sites_fractional": [["O", 0.1528, 0.8577, 0.2348], ["O", 0.4766, 0.0284, 0.6844], ["O", 0.3087, 0.6154, 0.0531], ["O", 0.0003, 0.5115, 0.9753], ["O", 0.9258, 0.3541, 0.3667], ["O", 0.545, 0.7098, 0.1693], ["O", 0.3811, 0.5151, 0.3086], ["Sc", 0.9295, 0.2918, 0.534], ["Sc", 0.8663, 0.3893, 0.0184], ["Sc", 0.5421, 0.8629, 0.2943], ["O", 0.2467, 0.1805, 0.6981], ["O", 0.3133, 0.3826, 0.8985], ["O", 0.8801, 0.6391, 0.2735], ["O", 0.7554, 0.457, 0.1354], ["Mg", 0.9487, 0.5217, 0.7979], ["O", 0.0932, 0.0876, 0.0592], ["Sc", 0.1943, 0.6979, 0.7847], ["Mg", 0.3303, 0.3501, 0.2584], ["Sc", 0.7183, 0.734, 0.8833], ["Sc", 0.094, 0.5671, 0.5762], ["O", 0.1581, 0.9804, 0.7927], ["Sc", 0.9053, 0.7403, 0.6516], ["Sc", 0.3323, 0.0277, 0.7898], ["Mg", 0.4362, 0.5761, 0.1591], ["Sc", 0.0379, 0.7146, 0.2923], ["Sc", 0.2884, 0.9486, 0.3162], ["Mg", 0.2861, 0.6298, 0.3756], ["O", 0.0892, 0.3854, 0.5531], ["O", 0.949, 0.9247, 0.6269], ["Mg", 0.5272, 0.4614, 0.3932], ["Mg", 0.4928, 0.3071, 0.6268], ["Mg", 0.1558, 0.9019, 0.6327], ["Sc", 0.9628, 0.6874, 0.0105], ["O", 0.9581, 0.8558, 0.3802], ["Sc", 0.7795, 0.8805, 0.1113], ["Sc", 0.3803, 0.8034, 0.5398], ["Mg", 0.6874, 0.1162, 0.0904], ["O", 0.3348, 0.3824, 0.6194], ["O", 0.087, 0.7383, 0.6438], ["O", 0.02, 0.0951, 0.3123], ["Sc", 0.4547, 0.2886, 0.9348], ["O", 0.8424, 0.0495, 0.1437], ["Mg", 0.7073, 0.6382, 0.1946], ["O", 0.7662, 0.7045, 0.5396], ["O", 0.5461, 0.6881, 0.9095], ["Mg", 0.2065, 0.2543, 0.5359], ["O", 0.6985, 0.2156, 0.2393], ["O", 0.7096, 0.8557, 0.7309], ["O", 0.2025, 0.2892, 0.3616], ["Sc", 0.7313, 0.2847, 0.8006], ["Mg", 0.4111, 0.5446, 0.9324], ["Mg", 0.8296, 0.4717, 0.292], ["Mg", 0.9313, 0.1403, 0.0089], ["O", 0.2919, 0.6363, 0.5448], ["O", 0.0387, 0.1524, 0.5723], ["O", 0.959, 0.8584, 0.0728], ["O", 0.5012, 0.7141, 0.6378], ["Sc", 0.0755, 0.1281, 0.7487], ["O", 0.5497, 0.1922, 0.5075], ["O", 0.6908, 0.8986, 0.951], ["Mg", 0.7305, 0.5196, 0.5426], ["Mg", 0.8432, 0.9822, 0.7488], ["O", 0.456, 0.9174, 0.885], ["O", 0.586, 0.9668, 0.1342], ["O", 0.3035, 0.834, 0.7084], ["O", 0.4948, 0.4431, 0.0494], ["Mg", 0.4601, 0.0384, 0.5118], ["Mg", 0.0632, 0.9445, 0.9402], ["Sc", 0.1327, 0.1988, 0.2102], ["O", 0.78, 0.3247, 0.6171], ["O", 0.5546, 0.2938, 0.7918], ["O", 0.2769, 0.9575, 0.4985], ["O", 0.7775, 0.2256, 0.9697], ["Sc", 0.6033, 0.986, 0.796], ["O", 0.3681, 0.787, 0.3538], ["Mg", 0.7045, 0.168, 0.5679], ["O", 0.7267, 0.106, 0.7297], ["Sc", 0.8674, 0.1897, 0.271], ["O", 0.0934, 0.6437, 0.141], ["O", 0.3443, 0.1345, 0.9459], ["Sc", 0.4128, 0.5507, 0.6341], ["O", 0.7158, 0.8215, 0.2709], ["O", 0.7828, 0.7024, 0.0445], ["O", 0.9207, 0.5577, 0.6154], ["Sc", 0.4133, 0.0617, 0.1069], ["O", 0.2807, 0.1059, 0.2102], ["Sc", 0.9585, 0.0166, 0.4689], ["O", 0.2114, 0.3436, 0.1227], ["O", 0.685, 0.5229, 0.3609], ["Mg", 0.5596, 0.1771, 0.3371], ["O", 0.9477, 0.0478, 0.8621], ["Mg", 0.0192, 0.9671, 0.1933], ["O", 0.9579, 0.2764, 0.1347], ["O", 0.8292, 0.1325, 0.4556], ["O", 0.5385, 0.2002, 0.0643], ["O", 0.1159, 0.5874, 0.3896], ["O", 0.1325, 0.7729, 0.936], ["O", 0.5558, 0.4688, 0.5656], ["Mg", 0.8144, 0.7535, 0.3841], ["Mg", 0.4422, 0.7629, 0.7902], ["Sc", 0.6065, 0.3496, 0.1515], ["Mg", 0.0913, 0.4136, 0.3758], ["O", 0.3646, 0.8842, 0.1139], ["Mg", 0.6393, 0.7978, 0.5847], ["O", 0.546, 0.8877, 0.4783], ["O", 0.1228, 0.5285, 0.7525], ["Sc", 0.519, 0.8284, 0.0318], ["O", 0.4605, 0.0296, 0.3198], ["O", 0.3466, 0.6085, 0.7912], ["Sc", 0.2229, 0.7665, 0.0897], ["Sc", 0.2148, 0.3719, 0.7578], ["Mg", 0.2004, 0.2305, 0.9783], ["O", 0.8104, 0.4321, 0.8527], ["O", 0.8916, 0.6981, 0.827], ["Mg", 0.1574, 0.4995, 0.0588], ["O", 0.4958, 0.3244, 0.2865], ["O", 0.0894, 0.2714, 0.8509]]}, "run_times": ["r²SCAN and HSE06 on the channel's crystal in our DFT code (4 atoms): 11 s on 16 vCPUs (Intel Xeon).", "melt, quench and vibrations of the glass with PET-MAD, 6 runs (117 atoms): 1,901 to 2,045 s each on 4 vCPUs (AMD EPYC).", "r²SCAN relaxation of the glass in our DFT code, 6 runs (117 atoms): 92 to 457 s each on 16 vCPUs (AMD EPYC, Intel Xeon).", "levels of the glass in our DFT code, once with HSE06 and twice with dielectric-dependent PBE0, 6 runs (117 atoms): 309 to 605 s each on 16 vCPUs (AMD EPYC, Intel Xeon).", "melt and quench of the insulator on the channel with PET-MAD, 10 runs (303 atoms): 755 to 2,716 s each on 16 vCPUs (AMD EPYC, Intel Xeon).", "r²SCAN relaxation of the stack in our DFT code, 10 runs (393 atoms): 324 to 659 s each on 16 vCPUs (AMD EPYC, Intel Xeon)."]}